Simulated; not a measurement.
{"formula": "PdTiSe2", "space_group": "C2/m", "property": "relaxed structure and formation energy", "method": {"name": "r²SCAN+rVV10", "program": "dft", "known_error": "On layered crystals in our tests, it missed measured formation enthalpies by 0.08 eV per atom and volumes by 1.9% on average. Its competing phases and elements may have used any of our builds. Put on one zero, their energies agreed within 0.13 meV per atom in nine of ten, but about one magnetic run in fifty ended in another state."}, "notes": ["A learned potential took the relaxation's first steps, and DFT finished it. No distortion of lower symmetry was looked for, except any that an order of spins or orbitals brings, so the crystal may be unstable against one.", "The hull is built from a list of measured and predicted phases of these elements, in the same method. Most of those were relaxed by a learned potential and then loosely by DFT, which in a few left the potential's cell as it was.", "In our tests the cohesive energies of 22 transition metals missed by 0.4 eV per atom on average, and a compound carries its elements' errors in proportion.", "A label such as Se1 counts that element's sites, in the structure's order.", "The formation energy is relative to fcc Pd (ferromagnetic in r²SCAN+rVV10, unlike the real metal; the moments lower that metal by about 10 meV per Pd atom), ω-Ti (lower in r²SCAN+rVV10 than its usual form) and trigonal Se.", "Our list of phases has no other structure of this formula, so none was compared."], "caution": "Some of these results are doubtful; see the notes after them.", "values": {"formation_energy_eV_per_atom": -0.851, "energy_above_hull_meV_per_atom": 149, "cohesive_energy_eV_per_atom": 4.54, "band_gap_eV": 0.59, "gap_is_direct": false, "least_direct_gap_eV": 0.74, "density_g_per_cm3": 5.98, "volume_Å3_per_atom": 21.68, "magnetic_order": "none", "dimensions_of_bonding": 2, "is_polar": false, "nearest_neighbours_Å": {"Pd–Se": 2.45, "Ti–Se": 2.48}, "neighbours": {"Pd": "4 Se (1 at 2.45, 1 at 2.54 and 2 at 2.76 Å), 2 Pd at 2.82 Å and 2 Ti at 2.82 Å", "Ti": "5 Se (2 at 2.48, 1 at 2.52 and 2 at 2.62 Å), 2 Pd at 2.82 Å and 4 Ti (2 at 3.48 and 2 at 3.51 Å)", "Se1": "1 Pd at 2.45 Å and 2 Ti at 2.48 Å", "Se2": "3 Ti (1 at 2.52 and 2 at 2.62 Å) and 3 Pd (1 at 2.54 and 2 at 2.76 Å)"}, "lowest_mixture_of_other_formulas": [{"formula": "TiSe2", "space_group": "P-3m1", "share_of_atoms": 0.677, "formation_energy_eV_per_atom": -1.304, "structure_is_from": "the Materials Project"}, {"formula": "TiPd8", "space_group": "I4/mmm", "share_of_atoms": 0.219, "formation_energy_eV_per_atom": -0.359, "structure_is_by_analogy": true}, {"formula": "Pd17Se15", "space_group": "Pm-3m", "share_of_atoms": 0.104, "formation_energy_eV_per_atom": -0.371, "structure_is_from": "the Materials Project"}], "energy_above_that_mixture_meV_per_atom": 149}, "structure": {"cell": {"a": 15.15, "b": 3.512, "c": 6.545, "beta": 94.9}, "sites": [["Pd", "4i", 0.1923, 0, 0.0921], ["Ti", "4i", 0.3449, 0, 0.589], ["Se", "4i", 0.0538, 0, 0.259], ["Se", "4i", 0.1903, 0, 0.7033]], "relaxed_in": "r²SCAN+rVV10", "before_relaxation": {"source": "a calculated one from the Alexandria database", "space_group": "C2/m", "cell": {"a": 16.233, "b": 3.543, "c": 6.616, "beta": 94.75}, "sites": [["Pd", "4i", 0.196, 0, 0.0954], ["Ti", "4i", 0.3377, 0, 0.5863], ["Se", "4i", 0.0662, 0, 0.2666], ["Se", "4i", 0.1928, 0, 0.7058]]}}, "notes_on_the_results": {"notes": ["With a gap as narrow as this crystal's, r²SCAN+rVV10 can put the wrong valley lowest, as it does in Ge.", "Through its 4 Se, Pd shares edges with 2 Pd and 3 Ti, and corners with 2 Pd (Pd–Se–Pd 79°) and 5 Ti. Through its 5 Se, Ti shares edges with 3 Pd and 4 Ti, and corners with 5 Pd.", "The strongest bonds, judged by their lengths, form layers, and the shortest contact between those is Se–Se at 3.63 Å.", "No lower state came from starting with parallel or opposed spins.", "The band gap is indirect, from a point near k = (0.77, 0.4, 0.33) to a point near k = (0, 0, 0.4). The least direct gap lies at a point near k = (0.78, 0.43, 0.4). Here k is in the reciprocal axes of the conventional cell.", "At its size, the gap in r²SCAN+rVV10 is typically 20 to 40% too narrow, by our tests, and can be under half the real one."]}, "run_times": {"relaxation_and_ground_state": ["The learned potential PET-MAD, first guess at the structure, which DFT may not use (8 atoms): 12 s on 4 vCPUs (Intel Xeon).", "r²SCAN+rVV10 single point, 3 runs (8 atoms): from 7 s (80 k-points, light settings) to 14 s (80 k-points, spin-polarised, light settings) on 4 vCPUs (AMD EPYC), summing to 33 s.", "r²SCAN+rVV10 single point (8 atoms, 288 k-points): 8 s on 16 vCPUs (AMD EPYC).", "r²SCAN+rVV10 relaxation, 2 runs (8 atoms): 13 s (240 k-points, 3 steps) and 15 s (135 k-points, 9 steps) on 16 vCPUs (AMD EPYC).", "r²SCAN+rVV10 single point with band energies (8 atoms, 144 k-points, bands at 227 k-points): 13 s on 16 vCPUs (AMD EPYC).", "r²SCAN+rVV10 single point with band energies, 2 runs (8 atoms, 144 k-points): 12 s (bands at 15 k-points) and 14 s (bands at 42 k-points) on 4 vCPUs (AMD EPYC).", "Together these used 18 vCPU-minutes."]}}